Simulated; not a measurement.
{"formula": "PbBAsO5", "space_group": "P3_1", "property": "dielectric response", "method": {"name": "r²SCAN perturbation theory, at 0 K", "program": "dft", "known_error": "In our tests of r²SCAN on salts of Pb or Bi, without spin–orbit coupling, the static permittivity was typically 17% from the measured one and up to 68% (12 crystals), and no electronic permittivity under 10 was compared with a measurement."}, "notes": ["r²SCAN can greatly overstate the polar distortion of a salt of Pb or Bi, and the frequencies and the static permittivity may then be well off.", "The indices and the reflectance, at normal incidence, hold well below the gap and above the vibrations, and the polarisability is by Clausius and Mossotti's relation. A single permittivity is a mean over directions, and the single index and the reflectance follow from the mean electronic permittivity. The principal indices are listed lowest first, and the birefringence is their spread.", "Tensors have x along a and y in the plane of a and b, and a Born tensor is that of the atom at its site's listed position, with a row for each direction of the field. An element's sites are numbered in the structure's order.", "The listed frequencies are harmonic, at Γ and transverse, with each degenerate set given once. Stability away from Γ wasn't calculated.", "The static permittivity is for a cell that keeps its shape, so it leaves out any part from a piezoelectric strain.", "The remaining notes are on the crystal's structure and ground state.", "The gap in r²SCAN is typically 20 to 30% too narrow, by our tests.", "With spin–orbit coupling a gap in r²SCAN is usually too narrow, so it needn't be nearer the real one than the gap without."], "values": {"static_permittivity": 17.6, "electronic_permittivity": 3.7, "ionic_permittivity": 13.9, "refractive_index": 1.92, "principal_refractive_indices": [1.907, 1.907, 1.956], "birefringence": 0.049, "reflectance_below_the_gap": 0.1, "electronic_polarisability_Å3_per_formula_unit": 11.6, "static_permittivity_tensor": [[17.9, 0, 0], [0, 17.9, 0], [0, 0, 17.1]], "electronic_permittivity_tensor": [[3.64, 0, 0], [0, 3.64, 0], [0, 0, 3.83]], "born_charges_e": [{"site": "Pb", "mean": 3.48, "tensor": [[3.61, 0.37, -0.28], [0.3, 3.34, -0.05], [-0.42, -0.13, 3.49]]}, {"site": "B", "mean": 2.69, "tensor": [[2.7, -0.25, 0.11], [-0.22, 2.76, 0.34], [-0.22, 0.15, 2.61]]}, {"site": "As", "mean": 3.66, "tensor": [[3.23, -0.24, 0.16], [-0.06, 3.54, 0.08], [0.18, 0.03, 4.22]]}, {"site": "O1", "mean": -1.96, "tensor": [[-2.28, 0.07, 0.37], [-0.03, -1.23, 0.26], [0.41, 0.36, -2.38]]}, {"site": "O2", "mean": -2.07, "tensor": [[-2.16, 0.82, 0.2], [0.61, -2.11, -0.06], [0.31, -0.19, -1.94]]}, {"site": "O3", "mean": -1.92, "tensor": [[-1.11, -0.31, -0.16], [-0.36, -2.44, -0.32], [-0.11, -0.23, -2.22]]}, {"site": "O4", "mean": -2.03, "tensor": [[-2.5, 0.19, 0.44], [0.33, -1.8, -0.27], [0.58, -0.21, -1.78]]}, {"site": "O5", "mean": -1.85, "tensor": [[-1.06, 0.27, 0.15], [0.34, -2.49, -0.38], [0.12, -0.35, -2.01]]}], "infrared_active_frequencies_cm-1": [53, 55, 62, 64, 71, 72, 89, 96, 106, 126, 131, 169, 197, 198, 234, 239, 283, 292, 295, 311, 315, 346, 354, 368, 387, 416, 483, 500, 549, 611, 636, 700, 730, 746, 775, 797, 838, 849, 869, 884, 890, 909, 965, 973, 988, 1125], "permittivity_that_each_adds": [0.01, 0.09, 0.48, 0.14, 0.02, 3.26, 3.96, 3.28, 0.04, 0.05, 0.01, 0.0, 0.0, 0.0, 0.0, 0.03, 0.14, 0.0, 0.32, 0.01, 0.07, 0.24, 0.36, 0.09, 0.03, 0.0, 0.01, 0.02, 0.03, 0.07, 0.01, 0.02, 0.1, 0.29, 0.0, 0.26, 0.04, 0.01, 0.02, 0.07, 0.04, 0.04, 0.03, 0.13, 0.12, 0.01], "other_optical_frequencies_cm-1": [], "highest_polar_longitudinal_frequency_cm-1": 1128}, "structure": {"cell": {"a": 7.157, "c": 6.932}, "sites": [["Pb", "3a", 0.0029, 0.3994, 0], ["B", "3a", 0.1064, 0.0932, 0.3545], ["As", "3a", 0.0042, 0.4066, 0.4994], ["O", "3a", 0.0533, 0.0079, 0.548], ["O", "3a", 0.1321, 0.3174, 0.3435], ["O", "3a", 0.1634, 0.5879, 0.6609], ["O", "3a", 0.337, 0.1538, 0.3082], ["O", "3a", 0.5326, 0.3954, 0.6831]], "relaxed_in": "r²SCAN", "starting_structure": "a calculated one from the Materials Project"}, "ground_state": {"method": "r²SCAN", "program": "dft", "energy_above_hull_meV_per_atom": 3, "magnetic_order": "none"}, "notes_on_the_results": {"notes": ["Of the 13.9 that the ions add to the mean permittivity, 3.96 comes from the vibration at 89 cm⁻¹ (kinetic energy 45% O, 36% Pb and 19% As), 3.28 from that at 96 cm⁻¹ (42% Pb, 37% O and 16% As) and 3.26 from that at 72 cm⁻¹ (57% O, 26% Pb and 12% As). The lowest vibration that adds 0.1 or more is at 62 cm⁻¹ (84% Pb and 11% O), and adds 0.48. The polar vibrations' mean frequency, weighted by what each adds and taken over inverse squares, is 91 cm⁻¹.", "The lowest optical vibration's kinetic energy is 96% Pb, and the highest one's 55% B and 45% O."]}, "run_times": {"this_property": ["r²SCAN DFPT Γ-point phonons, permittivity and Born charges with their ground state (24 atoms, 4×4×4 k-mesh, further k-points of its own for the field's response): 2.1 min on 16 vCPUs (Intel Xeon)."]}}